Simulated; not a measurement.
{"formula": "KY2CuS4", "space_group": "Cmcm", "property": "effective masses", "method": {"name": "r²SCAN without spin–orbit coupling or phonons, as the bare bands' conductivity masses, averaged over each edge's carriers at 300 K", "program": "The DFT code and BoltzTraP2 26.3.1", "known_error": "In our tests against HSE06 with spin–orbit coupling, r²SCAN's mean masses were 8% off for the electrons of 12 semiconductors and 13% off for the holes of nine, which were mostly too light."}, "notes": ["A carrier's mass is the harmonic mean over directions.", "The distance to the next band is the least at one k-point, among the states within 0.1 eV of the edge.", "Coordinates of k are in the reciprocal axes of the conventional cell.", "The remaining notes are on the crystal's structure and ground state.", "r²SCAN puts Cu's and Ag's filled d levels too high, so such a compound's gap is typically 0.6 to 1.1 eV too narrow, and can close."], "values": {"electron_mass_mₑ": 0.68, "electron_masses_by_direction_mₑ": {"along a": 0.33, "along b": 0.99, "along c": 2.8}, "electron_density_of_states_mass_mₑ": 0.97, "effective_density_of_conduction_states_at_300_K_per_cm3": 2.4e+19, "conduction_bottom_at": "zone-boundary point k = (0, 1, 0)", "distance_to_the_next_conduction_band_eV": 0.0, "hole_mass_mₑ": 0.97, "hole_masses_by_direction_mₑ": {"along a": 0.44, "along c": 1.5, "along b": 5.8}, "hole_density_of_states_mass_mₑ": 1.3, "effective_density_of_valence_states_at_300_K_per_cm3": 3.9e+19, "valence_top_at": "Γ", "distance_to_the_next_valence_band_eV": 0.1}, "structure": {"cell": {"a": 3.951, "b": 13.459, "c": 13.687}, "sites": [["K", "4c", 0, 0.1089, 0.25], ["Y", "8f", 0, 0.3655, 0.0627], ["Cu", "4c", 0, 0.8371, 0.25], ["S", "4a", 0, 0, 0], ["S", "4c", 0, 0.4304, 0.25], ["S", "8f", 0, 0.2631, 0.6117]], "relaxed_in": "r²SCAN", "starting_structure": "a measured one from the Crystallography Open Database"}, "ground_state": {"method": "r²SCAN", "program": "dft", "energy_above_hull_meV_per_atom": 0, "magnetic_order": "none"}, "run_times": {"this_property": ["r²SCAN single point with band energies, 6 runs (16 atoms, 24 k-points): from 8 s (bands at 49 k-points) to 19 s (bands at 320 k-points) on 16 vCPUs (AMD EPYC), summing to 89 s.", "BoltzTraP2, band interpolation and Boltzmann transport (16 atoms, 6 bands, 464 irreducible k-points): 26 s on 4 vCPUs (AMD EPYC).", "Together these used 25 vCPU-minutes."]}}